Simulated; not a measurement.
{"formula": "Y6BiAs4", "space_group": "Cmcm", "property": "relaxed structure and formation energy", "method": {"name": "r²SCAN+rVV10", "program": "dft", "known_error": "On compounds with a large volume per atom in our tests, it missed measured formation enthalpies by 0.06 eV per atom and volumes by 1.7% on average. Its competing phases and elements may have used any of our builds. Put on one zero, their energies agreed within 0.13 meV per atom in nine of ten, but about one magnetic run in fifty ended in another state."}, "notes": ["A learned potential took the relaxation's first steps, and DFT finished it. No distortion of lower symmetry was looked for, except any that an order of spins or orbitals brings, so the crystal may be unstable against one.", "The values with spin–orbit coupling rest on a further run, with no atom moved. All the others leave it out.", "The hull is built from a list of measured and predicted phases of these elements, in the same method. Most of those were relaxed by a learned potential and then loosely by DFT, which in a few left the potential's cell as it was.", "In our tests the cohesive energies of 22 transition metals missed by 0.4 eV per atom on average, and a compound carries its elements' errors in proportion.", "Without spin–orbit coupling, which lowers free atoms of Tl, Pb, Bi and Po, the cohesive energy is too high.", "The states at the Fermi level are averaged over about 0.1 eV.", "A label such as Y1 counts that element's sites, in the structure's order.", "The formation energy is relative to hcp Y (ferromagnetic in r²SCAN+rVV10, unlike the real metal; the moments lower that metal by about 40 meV per Y atom), rhombohedral Bi and grey As.", "Our list of phases has no other structure of this formula, so none was compared."], "structure": {"cell": {"a": 4.15, "b": 13.471, "c": 20.799}, "sites": [["Y", "4a", 0, 0, 0], ["Y", "4c", 0, 0.1626, 0.25], ["Y", "8f", 0, 0.2723, 0.5815], ["Y", "8f", 0, 0.4617, 0.1611], ["Bi", "4c", 0, 0.8367, 0.25], ["As", "8f", 0, 0.0936, 0.1239], ["As", "8f", 0, 0.3633, 0.0428]], "relaxed_in": "r²SCAN+rVV10", "before_relaxation": {"source": "a calculated one from the Alexandria database", "space_group": "Cmcm", "cell": {"a": 4.173, "b": 13.555, "c": 20.883}, "sites": [["Y", "4a", 0, 0, 0], ["Y", "4c", 0, 0.1634, 0.25], ["Y", "8f", 0, 0.2717, 0.5817], ["Y", "8f", 0, 0.4622, 0.1604], ["Bi", "4c", 0, 0.8374, 0.25], ["As", "8f", 0, 0.0941, 0.124], ["As", "8f", 0, 0.3633, 0.0424]]}}, "values": {"formation_energy_eV_per_atom": -1.548, "energy_above_hull_meV_per_atom": 0, "cohesive_energy_eV_per_atom": 5.26, "band_gap_eV": 0.0, "states_at_fermi_level_per_eV_per_atom": 0.34, "unenhanced_sommerfeld_coefficient_mJ_per_K2_per_mol_of_atoms": 0.8, "density_g_per_cm3": 5.95, "volume_Å3_per_atom": 26.42, "magnetic_order": "none", "formation_energy_with_spin_orbit_eV_per_atom": -1.544, "band_gap_with_spin_orbit_eV": 0.0, "states_at_fermi_level_with_spin_orbit_per_eV_per_atom": 0.34, "dimensions_of_bonding": 3, "is_polar": false, "nearest_neighbours_Å": {"Y–As": 2.78, "Y–Bi": 3.13}, "neighbours": {"Y1": "6 As (2 at 2.87 and 4 at 2.91 Å) [YAs₆ octahedron]", "Y2": "2 As at 2.78 Å (141° apart) and 2 Bi at 3.13 Å [YAs₂Bi₂, with angles of 83, 104 and 141°]", "Y3": "5 As (1 at 2.86, 2 at 2.88 and 2 at 2.89 Å) and 1 Bi at 3.80 Å [YAs₅ square pyramid]", "Y4": "3 As (1 at 2.79 and 2 at 2.84 Å) and 2 Bi at 3.25 Å [YAs₃, with angles of 93 and 94°]", "Bi": "8 Y (2 at 3.13, 4 at 3.25 and 2 at 3.80 Å) [1 more Y at 4.39 Å]", "As1 and As2": "6 Y at 2.78 to 2.91 Å"}, "shortest_distances_of_other_pairs_Å": {"Y–Y": 3.7}, "lowest_mixture_of_other_formulas": [{"formula": "YAs", "space_group": "Fm-3m", "share_of_atoms": 0.727, "formation_energy_eV_per_atom": -1.831, "structure_is_from": "the Materials Project"}, {"formula": "Y5Bi3", "space_group": "Pnma", "share_of_atoms": 0.242, "formation_energy_eV_per_atom": -0.889, "structure_is_from": "the Materials Project"}, {"formula": "Y", "share_of_atoms": 0.03}], "energy_above_that_mixture_meV_per_atom": -1}, "notes_on_the_results": {"notes": ["Through its 2 to 6 As, each Y shares edges with 0 to 12 Y, and corners with 6 to 10 Y (Y–As–Y 87 to 178°). That count leaves out Bi.", "The relaxed crystal is itself among the listed phases, one from Alexandria.", "No lower state came from starting with parallel or opposed spins."]}, "run_times": {"relaxation_and_ground_state": ["The learned potential PET-MAD, first guess at the structure, which DFT may not use (22 atoms): 13 s on 4 vCPUs (AMD EPYC).", "r²SCAN+rVV10 single point, 14 runs: from 15 s (22 atoms, 54 k-points, spin-polarised, light settings) to 11 min (44 atoms, 48 k-points, spin-polarised, light settings) on 16 vCPUs, summing to 22 min.", "r²SCAN+rVV10 relaxation (22 atoms, 96 k-points, 6 steps): 62 s on 16 vCPUs (Intel Xeon).", "r²SCAN+rVV10 single point with band energies (22 atoms, 80 k-points, bands at 90 k-points): 52 s on 16 vCPUs (Intel Xeon).", "r²SCAN+rVV10 single point with density of states (22 atoms, 54 k-points, 432-point k-mesh for the density of states): 39 s on 16 vCPUs (Intel Xeon).", "r²SCAN+rVV10+SOC single point with density of states (22 atoms, 54 k-points, 432-point k-mesh for the density of states): 2.1 min on 16 vCPUs (Intel Xeon).", "Together these used 7.2 vCPU-hours."]}}